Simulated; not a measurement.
{"material": "amorphous SiO₂/largely crystalline HfO₂ with an oxide layer of 75% Dy and 25% Gd", "family": "dipole layers between amorphous silica and largely crystalline hafnia", "design": {"dopant": "Gd", "codopant": "Dy", "share": 75}, "added_cations_1e14_per_cm2": {"Dy": 5.44, "Gd": 1.81}, "method": "Learned potentials made this structure. NEP89 quenched the two films, and PET-MAD relaxed them, and then, with every mass set to 25 u, melted the middle of the stack at 5000 K, held it at 3200 K for 4.5 ps, cooled it to 1400 K in 9 ps and then to 100 K, and relaxed it. r²SCAN in VASP at 420 eV (PAW, Γ point, dipole correction) then relaxed it for up to 12 steps, towards 0.12 eV/Å. Atoms tagged 0 stayed where the potentials put them, and those tagged 2 moved as one body. A threshold shift is the vacuum step of a blank, which is the same stack with a layer of HfO₂, less this stack's. The learned potential is poor for open 4f shells, so it melted Y in place of Dy, and only the DFT relaxation tells the two apart. There Dy is trivalent, with its 4f electrons held in the core, so their levels are left out of the gap. The learned potential is poor for open 4f shells, so it melted Y in place of Gd, and only the DFT relaxation tells the two apart. There Gd is trivalent, with its 4f electrons held in the core, so their levels are left out of the gap. Our DFT code has no PAW file of Eu, Gd or Yb with 4f in the core, so VASP calculated these cells. The undoped ones are our DFT code's.", "check_against_measurements": "This method missed its check: for six elements, differences between mean shifts were 0.32 V off, where 0.25 was allowed and predicting no change gives 0.44. That supports a large change's direction, and not its size. The other quantities are unchecked. Measured with Dy alone, in other stacks: about −0.25 V from a 1 nm cap, of which an unknown share reached the interface (Van Elshocht et al., Journal of Vacuum Science and Technology B 27, 209, 2009). Measured with Gd alone, in other stacks: about −0.35 V from a cap of unknown dose, though +0.11 V without the gate's silicon overlayer (Caraveo-Frescas et al., Applied Physics Letters, 2012).", "limits": "There is no silicon channel, gate metal or fixed charge, and the layer was put at the interface by hand. The potentials have no explicit long-range electrostatics. PET-MAD's energies favour large dipoles more than r²SCAN's do, so it probably exaggerates differences between layers. The slab's free faces can set its gap. The melt's height is fixed by an assumed volume for each oxide, which the added thickness mostly repeats.", "note": "This is one small glass. Its step scatters from glass to glass by 0.6 to 1.2 V, depending on the layer, so only the mean of many is a prediction. A state's shares are of its weight inside VASP's PAW spheres, and another division would give other shares.", "caution": "Some of these results are doubtful; see the notes after them.", "zero_of_the_shifts": "The blank only adds HfO₂ to HfO₂, which should shift nothing, yet its vacuum step lies 0.26 ± 0.05 V from that of the stack with no layer, for an unknown cause. So the zero of these shifts is unsure by about that much, and those from the blank were mostly more negative than the measured ones.", "threshold_shift_of_all_cells_V": {"mean": -0.451, "standard_error": 0.075, "cells": 128, "mean_from_the_stack_with_no_layer": -0.186}, "r2SCAN": {"vacuum_step_hafnia_less_silica_eV": -1.028, "slab_gap_eV": 3.988, "highest_filled_state_shares": {"O": 0.87, "Si": 0.0, "Hf": 0.01, "Dy": 0.12, "Gd": 0.0}, "lowest_empty_state_shares": {"O": 0.21, "Si": 0.01, "Hf": 0.58, "Dy": 0.15, "Gd": 0.05}, "threshold_shift_V": -0.074, "largest_force_left_eV_per_angstrom": 0.084, "dopants": {"Dy": {"effective_coordination_number": 4.87, "oxygen_bond_angstrom": 2.232, "share_of_its_oxygens_on_Si": 0.48, "share_of_its_oxygens_on_Hf": 0.44}, "Gd": {"effective_coordination_number": 4.31, "oxygen_bond_angstrom": 2.238, "share_of_its_oxygens_on_Si": 0.67, "share_of_its_oxygens_on_Hf": 0.11}}, "Si_O_Si_bridges": 42, "oxygens_on_one_Si": 12, "O_O_bonds": 0}, "structure_from_the_learned_potentials": {"cell_angstrom": [10.5, 10.5, 29.0], "elements": "O Si O Si O O Si Si O Si O Si O O O O Si O O O O Si Si O O O Si O O O O O Si O O O O Si O O O O Si O O Si Si Si O O O Si O O Si O O O O O O Si Si O O O O O Si Si Si Si O O O O O Hf O Hf O Hf O O O O Hf O O O Hf O O O Hf Hf O O O O O Hf O O O Hf O O O O O Hf Hf Hf Hf Hf Hf O O Hf O O O O Hf Hf O Hf O O Hf O Hf O O O O Hf Hf Hf O O O O Dy Dy O O O Gd O Gd O O O Dy Dy O Dy Dy O O O O", "tags": "11000111100000111010100001100110101010001001010000001100100111111111110012121112111122121221121111122122122212211212212221221212222211112212121111111111111111111111", "positions_angstrom": [[2.602, 10.056, 13.241], [7.462, 2.68, 11.136], [5.775, 4.204, 5.419], [0.482, 7.724, 6.062], [7.397, 4.171, 7.429], [2.319, 3.88, 9.9], [2.362, 0.445, 11.844], [2.194, 6.79, 12.15], [7.762, 4.062, 11.92], [7.151, 4.893, 5.982], [1.87, 5.605, 8.297], [2.647, 4.184, 8.308], [4.549, 8.046, 6.32], [10.038, 4.964, 7.293], [7.116, 2.746, 9.568], [0.208, 3.186, 11.179], [5.845, 7.086, 9.76], [0.224, 9.252, 5.518], [7.397, 7.688, 9.684], [6.677, 8.81, 7.433], [6.255, 1.926, 11.99], [1.114, 0.074, 5.97], [10.056, 5.0, 5.662], [2.691, 8.866, 8.223], [0.391, 0.531, 7.338], [1.438, 5.335, 11.88], [5.881, 2.548, 13.506], [0.072, 7.45, 7.638], [1.223, 1.496, 5.189], [10.396, 5.488, 9.813], [8.869, 8.684, 16.144], [8.544, 4.627, 5.158], [3.193, 8.664, 9.797], [0.797, 4.043, 5.182], [3.169, 1.79, 11.922], [3.434, 2.932, 5.473], [7.085, 10.181, 9.866], [5.918, 7.465, 6.951], [4.088, 4.281, 7.572], [10.306, 6.548, 5.18], [1.24, 7.799, 12.999], [8.363, 1.619, 7.523], [0.286, 5.98, 8.318], [0.725, 0.66, 11.784], [2.669, 10.062, 6.024], [8.184, 4.288, 13.54], [9.507, 0.617, 8.146], [7.537, 9.067, 8.778], [5.611, 6.534, 8.243], [2.092, 7.518, 6.01], [8.942, 9.605, 8.25], [4.738, 3.371, 6.376], [8.664, 1.606, 11.563], [10.057, 1.27, 9.502], [7.131, 2.637, 7.913], [1.788, 3.089, 7.435], [7.526, 5.701, 14.007], [5.706, 2.26, 7.146], [6.842, 6.506, 6.014], [7.287, 3.018, 14.267], [2.822, 10.026, 10.584], [10.213, 1.652, 11.03], [9.219, 9.832, 14.988], [5.643, 6.107, 10.971], [5.469, 1.224, 14.336], [4.78, 8.366, 9.84], [0.32, 9.689, 14.642], [2.488, 7.443, 10.678], [1.613, 8.99, 14.05], [0.927, 4.488, 10.591], [1.808, 2.898, 5.798], [3.081, 8.616, 6.658], [0.25, 5.484, 18.444], [2.002, 9.047, 23.838], [2.05, 8.058, 20.024], [5.502, 9.045, 23.834], [7.008, 2.898, 17.902], [0.258, 6.948, 19.742], [8.99, 8.055, 19.794], [3.753, 2.648, 23.4], [8.952, 4.912, 16.446], [3.722, 1.643, 19.689], [1.862, 2.847, 14.476], [3.633, 8.192, 17.962], [3.755, 4.117, 22.009], [7.254, 4.116, 22.018], [5.494, 4.162, 18.642], [2.011, 6.604, 23.783], [3.932, 5.585, 18.158], [0.252, 4.12, 22.022], [7.252, 2.643, 23.405], [5.384, 6.988, 15.396], [5.458, 8.039, 19.87], [9.002, 6.603, 23.79], [3.766, 6.907, 19.728], [0.196, 1.64, 19.606], [3.674, 0.216, 18.252], [5.538, 0.236, 20.066], [7.353, 0.248, 18.161], [2.006, 3.796, 23.83], [7.256, 1.391, 21.819], [5.48, 9.504, 18.344], [3.761, 6.646, 21.824], [0.245, 1.394, 21.824], [0.377, 8.238, 18.118], [5.505, 5.235, 22.306], [0.25, 9.366, 22.024], [7.255, 6.644, 21.828], [0.249, 3.053, 17.88], [3.751, 9.366, 22.018], [9.0, 3.795, 23.838], [9.034, 4.371, 18.359], [2.025, 4.288, 18.388], [3.754, 7.897, 23.411], [1.984, 9.488, 18.584], [0.252, 7.899, 23.418], [9.002, 5.236, 22.314], [2.13, 5.499, 20.119], [5.504, 1.352, 23.77], [7.253, 7.896, 23.414], [3.751, 1.391, 21.818], [7.095, 5.538, 18.162], [7.255, 9.363, 22.02], [5.504, 6.602, 23.784], [9.073, 9.385, 18.245], [0.251, 2.648, 23.408], [5.537, 2.756, 20.054], [5.503, 10.479, 22.301], [0.254, 6.646, 21.832], [9.0, 9.047, 23.842], [2.001, 10.483, 22.307], [5.5, 3.794, 23.831], [7.215, 6.915, 19.706], [7.186, 8.166, 18.025], [9.009, 0.24, 20.115], [8.884, 5.541, 20.136], [2.001, 1.356, 23.775], [9.001, 10.483, 22.308], [7.283, 1.582, 19.703], [2.006, 5.236, 22.308], [1.941, 2.728, 19.813], [8.999, 1.353, 23.781], [1.977, 4.951, 16.441], [5.506, 5.5, 20.206], [5.592, 6.391, 13.107], [7.579, 6.698, 16.132], [3.367, 6.257, 13.124], [8.958, 2.775, 19.73], [8.331, 9.698, 13.656], [7.023, 10.102, 12.001], [8.955, 0.757, 15.737], [4.639, 9.555, 14.59], [2.658, 8.506, 15.197], [3.825, 3.072, 18.165], [5.667, 10.02, 16.388], [2.842, 3.642, 12.945], [6.974, 1.352, 16.189], [9.714, 4.089, 13.795], [0.308, 3.634, 15.593], [3.394, 6.648, 16.225], [5.645, 8.694, 12.924], [1.969, 0.243, 20.185], [0.284, 0.215, 18.174], [4.982, 3.867, 13.419]]}, "structure_after_r2SCAN": {"cell_angstrom": [10.5, 10.5, 29.0], "elements": "O Si O Si O O Si Si O Si O Si O O O O Si O O O O Si Si O O O Si O O O O O Si O O O O Si O O O O Si O O Si Si Si O O O Si O O Si O O O O O O Si Si O O O O O Si Si Si Si O O O O O Hf O Hf O Hf O O O O Hf O O O Hf O O O Hf Hf O O O O O Hf O O O Hf O O O O O Hf Hf Hf Hf Hf Hf O O Hf O O O O Hf Hf O Hf O O Hf O Hf O O O O Hf Hf Hf O O O O Dy Dy O O O Gd O Gd O O O Dy Dy O Dy Dy O O O O", "tags": "11000111100000111010100001100110101010001001010000001100100111111111110012121112111122121221121111122122122212211212212221221212222211112212121111111111111111111111", "positions_angstrom": [[2.51, 9.997, 13.195], [7.425, 2.695, 11.105], [5.775, 4.204, 5.419], [0.482, 7.724, 6.062], [7.397, 4.171, 7.429], [2.303, 3.885, 9.901], [2.297, 0.408, 11.818], [2.136, 6.78, 12.146], [7.692, 4.084, 11.88], [7.151, 4.893, 5.982], [1.87, 5.605, 8.297], [2.647, 4.184, 8.308], [4.549, 8.046, 6.32], [10.038, 4.964, 7.293], [7.1, 2.761, 9.544], [0.196, 3.178, 11.166], [5.819, 7.082, 9.761], [0.224, 9.252, 5.518], [7.363, 7.71, 9.711], [6.677, 8.81, 7.433], [6.181, 1.953, 11.895], [1.114, 0.074, 5.97], [10.056, 5.0, 5.662], [2.691, 8.866, 8.223], [0.391, 0.531, 7.338], [1.405, 5.32, 11.876], [5.789, 2.507, 13.423], [0.072, 7.45, 7.638], [1.223, 1.496, 5.189], [10.376, 5.495, 9.807], [8.742, 8.698, 16.05], [8.544, 4.627, 5.158], [3.162, 8.64, 9.794], [0.797, 4.043, 5.182], [3.155, 1.725, 11.878], [3.434, 2.932, 5.473], [7.048, 10.225, 9.795], [5.918, 7.465, 6.951], [4.088, 4.281, 7.572], [10.306, 6.548, 5.18], [1.125, 7.768, 12.949], [8.363, 1.619, 7.523], [0.286, 5.98, 8.318], [0.668, 0.647, 11.775], [2.669, 10.062, 6.024], [8.099, 4.277, 13.502], [9.507, 0.617, 8.146], [7.537, 9.067, 8.778], [5.611, 6.534, 8.243], [2.092, 7.518, 6.01], [8.942, 9.605, 8.25], [4.738, 3.371, 6.376], [8.62, 1.634, 11.554], [10.042, 1.279, 9.498], [7.131, 2.637, 7.913], [1.788, 3.089, 7.435], [7.427, 5.682, 13.967], [5.706, 2.26, 7.146], [6.842, 6.506, 6.014], [7.186, 3.002, 14.19], [2.739, 9.992, 10.557], [10.168, 1.653, 11.03], [9.106, 9.828, 14.891], [5.585, 6.056, 10.926], [5.431, 1.128, 14.187], [4.755, 8.36, 9.851], [0.201, 9.678, 14.556], [2.469, 7.411, 10.675], [1.492, 8.96, 14.002], [0.896, 4.486, 10.581], [1.808, 2.898, 5.798], [3.081, 8.616, 6.658], [0.151, 5.456, 18.312], [1.886, 9.043, 23.66], [1.94, 8.034, 19.858], [5.386, 9.041, 23.656], [6.867, 2.865, 17.754], [0.15, 6.932, 19.587], [8.874, 8.014, 19.658], [3.637, 2.643, 23.222], [8.855, 4.889, 16.333], [3.605, 1.619, 19.529], [1.768, 2.728, 14.351], [3.522, 8.152, 17.816], [3.639, 4.113, 21.831], [7.138, 4.112, 21.84], [5.375, 4.134, 18.493], [1.895, 6.6, 23.605], [3.816, 5.547, 18.001], [0.136, 4.116, 21.844], [7.136, 2.639, 23.227], [5.285, 6.992, 15.315], [5.336, 8.004, 19.721], [8.886, 6.599, 23.612], [3.649, 6.88, 19.562], [0.089, 1.609, 19.448], [3.564, 0.176, 18.124], [5.431, 0.221, 19.912], [7.261, 0.224, 18.038], [1.89, 3.791, 23.652], [7.14, 1.386, 21.641], [5.375, 9.472, 18.235], [3.644, 6.641, 21.646], [0.129, 1.39, 21.646], [0.25, 8.222, 17.992], [5.389, 5.23, 22.128], [0.134, 9.361, 21.846], [7.139, 6.639, 21.65], [0.144, 3.026, 17.756], [3.635, 9.361, 21.84], [8.884, 3.79, 23.66], [8.943, 4.348, 18.225], [1.911, 4.252, 18.255], [3.638, 7.892, 23.233], [1.872, 9.455, 18.43], [0.136, 7.894, 23.24], [8.886, 5.231, 22.136], [2.028, 5.481, 19.958], [5.388, 1.347, 23.592], [7.136, 7.891, 23.236], [3.635, 1.386, 21.64], [6.982, 5.511, 18.016], [7.138, 9.358, 21.842], [5.388, 6.597, 23.606], [8.957, 9.366, 18.154], [0.135, 2.643, 23.23], [5.421, 2.735, 19.896], [5.387, 10.475, 22.123], [0.138, 6.642, 21.654], [8.884, 9.042, 23.664], [1.885, 10.478, 22.129], [5.384, 3.789, 23.653], [7.097, 6.881, 19.556], [7.079, 8.152, 17.918], [8.905, 0.216, 19.96], [8.766, 5.515, 19.975], [1.884, 1.351, 23.597], [8.885, 10.478, 22.13], [7.165, 1.572, 19.546], [1.889, 5.232, 22.13], [1.828, 2.7, 19.653], [8.882, 1.348, 23.603], [1.862, 4.876, 16.303], [5.386, 5.475, 20.039], [5.514, 6.365, 13.047], [7.485, 6.684, 16.044], [3.296, 6.289, 13.159], [8.84, 2.737, 19.553], [8.23, 9.66, 13.556], [6.864, 10.096, 11.947], [8.851, 0.777, 15.59], [4.534, 9.454, 14.542], [2.499, 8.474, 15.177], [3.71, 3.044, 18.027], [5.58, 10.006, 16.307], [2.758, 3.572, 12.852], [6.875, 1.32, 16.081], [9.636, 4.077, 13.719], [0.234, 3.54, 15.482], [3.276, 6.581, 16.079], [5.539, 8.599, 12.833], [1.848, 0.225, 20.016], [0.175, 0.189, 18.026], [4.855, 3.805, 13.393]]}, "notes_on_the_results": {"known_limit": "Where our DFT code holds a lanthanide's 4f shell in the core, it uses pslibrary's PAW files with an added f projector. That projector was set by agreement with VASP, so a repeat in VASP isn't wholly independent. "}, "run_times": ["melt and quench of 2 cells with the learned potential PET-MAD, 64 runs (164 atoms): 3,601 to 6,739 s each on 4 vCPUs (AMD EPYC).", "r²SCAN relaxation in VASP, 128 runs (164 atoms): 1,107 to 6,938 s each on 16 vCPUs (AMD EPYC, Intel Xeon).", "HSE06 single point in VASP, 4 runs (164 atoms): 1,391 to 2,169 s each on 16 vCPUs (AMD EPYC, Intel Xeon)."]}